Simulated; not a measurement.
{"molecule": "ZrF2(OH)", "what": "How difluoro(hydroxo)zirconium ionises, takes up an electron and breaks into ions, in the gas", "formula": "HF2OZr", "ligands": {"OH": "hydroxo"}, "about": "Each species is calculated as one molecule in vacuum, in its lowest form found. Molecules are chosen to fill series, and some have never been made.", "series": ["The ions of MF2(OH), in the gas", "The ions of Zr(OH)X2, in the gas", "The ions of ZrF2X, in the gas", "The ions of ZrFₙ(OH), in the gas", "The ions of ZrF₃₋ₙ(OH)ₙ, in the gas", "The ions of ZrF2(OH)ₙ, in the gas", "Ions by the loss of F from MF2(OH), in the gas", "Ions by the loss of X from Zr(OH)X2, in the gas", "Ions by the loss of F from ZrF2X, in the gas", "Ions by the loss of F from ZrFₙ(OH), in the gas", "Ions by the loss of F from ZrF₃₋ₙ(OH)ₙ, in the gas", "Ions by the loss of F from ZrF2(OH)ₙ, in the gas", "Ions by the loss of OH from MF2(OH), in the gas", "Ions by the loss of OH from Zr(OH)X2, in the gas", "Ions by the loss of X from ZrF2X, in the gas", "Ions by the loss of OH from ZrFₙ(OH), in the gas", "Ions by the loss of OH from ZrF₃₋ₙ(OH)ₙ, in the gas"], "method": {"program": "PySCF 2.15.1, with density fitting. Our own code converges most of its orbitals, by direct minimisation, moves the atoms, and does some of its sums in a faster order.", "structures": "Relaxed in ωB97X-D3(BJ) and def2-TZVP (def2-SVP on C and H past 12 atoms), with core potentials beyond Kr, and with diffuse s and p functions for an anion. Differences of its forces gave the harmonic vibrations. Hirshfeld's charges and spins rest on spherical, spin-restricted Hartree–Fock atoms in their ground configurations, with fractional fillings.", "search": "A neutral's shapes, conformers and spins were searched with the learned potential OrbMol-v2, and then with DFT. Each ion was relaxed in its likely spins, first in def2-SVP, from the neutral's structure, from forms that the potential proposed and, with up to 8 atoms, from stretched and bent ones. It's the lowest form that any start reached, even if its bonds changed. Other isomers weren't searched for, and may lie lower.", "energies": "Differences of single points on those structures, with all electrons and scalar relativity (X2C), in x2c-TZVPPall with diffuse s, p and d functions (on H, x2c-TZVPall with a diffuse s). Each electronic state is the lowest found in ωB97X-D3(BJ), and the other methods start from it. Open shells are unrestricted, and so is a singlet where that was found to lower it. The main method is ωB97M-V, whose VV10 term is added after convergence, and B2GP-PLYP is a double hybrid. Each species has the spin that is lowest in ωB97M-V, unless all three other functionals put another lower. PBE0, and r²SCAN more so, tend to spread a hole or an extra electron too widely, which makes such ions too stable. An anion counts only if it holds its electron, in ωB97M-V and at its own structure, since the energy of one that doesn't depends on the basis.", "CCSD(T)": "On BHandHLYP's determinant of the same state, in x2c-QZVPPall with diffuse s to f functions (on H, x2c-TZVPPall with diffuse s and p). The empty orbitals are cut to the natural ones with fillings over about 10⁻⁴, and MP2 adds the rest. The valence is correlated, with the outer core of groups 1 to 12 and the filled d shell of groups 13 and 14. It isn't extrapolated to a complete basis.", "shared_terms": "Every method's value includes the same spin–orbit shift, from two-component X2C with Boettger's screening, in a split-valence basis, with 30% exact and 70% non-collinear Slater exchange, whose spin part is scaled where a transition metal's spin would otherwise change. In tests that scaling itself lowered a state by up to 0.14 eV (2% of an ionisation energy), and which states had it isn't recorded. The shift can also miss much of a degenerate level's lowering, which matters most in small radicals of heavy metals. Adiabatic values and thresholds are for 0 K, with the same unscaled zero-point energies. Vertical ones have none. An affinity is positive where the anion lies below the neutral.", "neutrals_whose_search_was_refined_in_PBE0-D3(BJ)_in_dft": ["ZrF2(OH)", "ZrF2", "OH"]}, "checks_against_measurements": ["On 24 measured vertical ionisation energies of transition metals' compounds (d⁰ and d¹⁰ halides and oxides, metallocenes and two carbonyls), ωB97M-V is off by a mean of 0.22 eV (2.3%), which passes the limit of 5% that was set beforehand, as do its trends. It had no case like this one, so this counts as unchecked.", "On 23 measured adiabatic ionisation energies of transition metals' compounds (small oxides, carbonyls, Cp compounds and three monofluorides), ωB97M-V is off by a mean of 0.22 eV (2.9%), which passes the limit of 5% that was set beforehand, as do its trends. It had no case like this one, so this counts as unchecked.", "On 36 measured adiabatic electron affinities of transition metals' compounds (mostly oxides and carbonyls, with only two halides), ωB97M-V is off by a mean of 0.20 eV (9.8%), which passes the limit of 12% that was set beforehand, as do its trends. It had no case like this one, so this counts as unchecked.", "On 14 measured vertical detachment energies (two thirds of them of metal halides' closed-shell anions), ωB97M-V is off by a mean of 0.13 eV (2.7%), but that is too few to judge. It gave no value for 1 more. Its mean signed error is -2.0%, and its largest is 0.22 eV. Its differences between related molecules are 17% off, and 5 of the 5 that are clearly not zero have the right sign. The other methods' mean errors are PBE0-D3(BJ) 11.1% on 14, r²SCAN-D4 15.0% on 14, B2GP-PLYP-D3(BJ) 5.4% on 14, CCSD(T) 1.2% on 14.", "On 16 measured thresholds of dissociative ionisation (of halomethanes, three hydrides and three carbonyls), ωB97M-V is off by a mean of 0.25 eV (2.1%), which passes the limit of 3% that was set beforehand, as do its trends. It had no case like this one, so this counts as unchecked.", "Vertical affinities and the other thresholds have no check of their own."], "check_of_the_search": "120 of these molecules, of up to 25 atoms, were drawn at random and calculated again from other starts, with twice the search. Of 63 main-group ones, 59 kept their ionisation energies and adiabatic affinity within 0.05 eV (about 0.5% of an ionisation energy), and in 1 a value changed by over 0.2 eV or only one search found the ion. Of 57 with a transition metal, 54 kept their ionisation energies and adiabatic affinity within 0.05 eV (about 0.5% of an ionisation energy), and in none a value changed by over 0.2 eV or only one search found the ion.", "check_in_a_second_code": "Psi4 1.11 repeated ωB97M-V's single points for 56 small molecules drawn at random, from its own first guess and with no search for the electronic state. Of 99 adiabatic ionisation energies and affinities, 88 agree within 0.02 eV (about 0.2% of an ionisation energy, or 1% of an affinity), and 9 differ by over 0.1 eV. In 8 of those Psi4's total energies are the higher, as they would be if it stopped in a higher state. The median difference is 0.3 meV. ", "doubts": ["Some of these results are doubtful; see the notes after them."], "ionisation": {"vertical_ionisation_energy": {"eV": {"ωB97M-V": 7.56, "PBE0-D3(BJ)": 7.63, "r²SCAN-D4": 7.58, "B2GP-PLYP-D3(BJ)": 7.59, "CCSD(T)": 7.6}, "agreement": "They agree on its sign, and span 0.07 eV (1% of ωB97M-V's).", "of_which_eV": {"spin–orbit": 0.0}}, "adiabatic_ionisation_energy": {"eV": {"ωB97M-V": 7.31, "PBE0-D3(BJ)": 7.33, "r²SCAN-D4": 7.29, "B2GP-PLYP-D3(BJ)": 7.35, "CCSD(T)": 7.37}, "agreement": "They agree on its sign, and span 0.08 eV (1% of ωB97M-V's).", "of_which_eV": {"zero-point": 0.03, "spin–orbit": 0.0}}, "the_ion's_relaxation_from_the_neutral's_structure_in_ωB97M-V_eV": -0.28, "the_orbital_that_is_emptied_in_ωB97M-V": {"percent_on": {"Zr 4d": 62, "Zr 5s": 34}, "rms_radius_Å": 1.6, "without_that_electron_it_is_a": "singlet"}}, "attachment": {"vertical_electron_affinity": {"eV": {"ωB97M-V": 0.63, "PBE0-D3(BJ)": 0.57, "r²SCAN-D4": 0.49, "B2GP-PLYP-D3(BJ)": 0.67, "CCSD(T)": 0.78}, "agreement": "They agree on its sign, and span 0.29 eV (46% of ωB97M-V's).", "of_which_eV": {"spin–orbit": 0.0}}, "adiabatic_electron_affinity": {"eV": {"ωB97M-V": 0.72, "PBE0-D3(BJ)": 0.65, "r²SCAN-D4": 0.6, "B2GP-PLYP-D3(BJ)": 0.75, "CCSD(T)": 0.85}, "agreement": "They agree on its sign, and span 0.25 eV (35% of ωB97M-V's).", "of_which_eV": {"zero-point": 0.04, "spin–orbit": 0.0}}, "anion's_vertical_detachment_energy": {"eV": {"ωB97M-V": 1.01, "PBE0-D3(BJ)": 0.94, "r²SCAN-D4": 0.86, "B2GP-PLYP-D3(BJ)": 1.04, "CCSD(T)": 1.15}, "agreement": "They agree on its sign, and span 0.29 eV (29% of ωB97M-V's).", "of_which_eV": {"spin–orbit": 0.0}}, "the_ion's_relaxation_from_the_neutral's_structure_in_ωB97M-V_eV": -0.05, "the_extra_electron's_orbital_in_the_relaxed_anion_in_ωB97M-V": {"percent_on": {"Zr 5s": 50, "Zr 4d": 44, "beyond the free atoms' filled and partly filled shells": 5}, "rms_radius_Å": 2.2, "without_that_electron_it_is_a": "doublet"}}, "breaking": {"a_threshold_is": "The least energy that an electron has to bring, for two parts at rest in their lowest forms. An ion can appear later than that, since no barrier or rate of breaking is calculated, and attachment happens only at the molecule's resonances, which aren't calculated either. A negative threshold means that the step gives out energy. To break a bond into neutrals or an ion pair, an electron usually has to excite the molecule first, which can take several eV more than the energy given. Only the breaks that are listed were calculated, and another, such as one within a ligand or the loss of H2 or HX, may need less.", "breaks": [{"parts": [{"species": "ZrF(OH)", "name": "fluoro(hydroxo)zirconium", "spins": {"ZrF(OH)": "triplet", "ZrF(OH)⁺": "doublet", "ZrF(OH)⁻": "doublet"}, "in_ωB97M-V_eV": {"adiabatic ionisation energy": 6.58, "adiabatic electron affinity": 0.88}}, {"species": "F", "name": "fluorine atom", "spins": {"F": "doublet", "F⁺": "triplet", "F⁻": "singlet"}, "in_ωB97M-V_eV": {"adiabatic ionisation energy": 17.43, "adiabatic electron affinity": 3.34}}], "thresholds": [{"bond dissociation energy at 0 K": "ZrF2(OH) → ZrF(OH) + F", "eV": {"ωB97M-V": 6.98, "PBE0-D3(BJ)": 6.79, "r²SCAN-D4": 6.92, "B2GP-PLYP-D3(BJ)": 6.95, "CCSD(T)": 6.99}, "agreement": "They agree on its sign, and span 0.20 eV (3% of ωB97M-V's).", "of_which_eV": {"zero-point": -0.05, "spin–orbit": -0.01}}, {"dissociative ionisation": "e⁻ + ZrF2(OH) → ZrF(OH)⁺ + F + 2 e⁻", "eV": {"ωB97M-V": 13.55, "PBE0-D3(BJ)": 13.46, "r²SCAN-D4": 13.57, "B2GP-PLYP-D3(BJ)": 13.62, "CCSD(T)": 13.68}, "agreement": "They agree on its sign, and span 0.22 eV (2% of ωB97M-V's).", "of_which_eV": {"zero-point": -0.04, "spin–orbit": 0.0}, "dissociation_energy_of_ZrF2(OH)⁺_into_these_in_ωB97M-V_eV": 6.24}, {"dissociative ionisation": "e⁻ + ZrF2(OH) → ZrF(OH) + F⁺ + 2 e⁻", "eV": {"ωB97M-V": 24.41, "PBE0-D3(BJ)": 24.23, "r²SCAN-D4": 24.45, "B2GP-PLYP-D3(BJ)": 24.32, "CCSD(T)": 24.32}, "agreement": "They agree on its sign, and span 0.22 eV (1% of ωB97M-V's).", "of_which_eV": {"zero-point": -0.05, "spin–orbit": -0.01}, "dissociation_energy_of_ZrF2(OH)⁺_into_these_in_ωB97M-V_eV": 17.1}, {"dissociative attachment": "e⁻ + ZrF2(OH) → ZrF(OH)⁻ + F", "eV": {"ωB97M-V": 6.1, "PBE0-D3(BJ)": 6.12, "r²SCAN-D4": 6.27, "B2GP-PLYP-D3(BJ)": 6.13, "CCSD(T)": 6.04}, "agreement": "They agree on its sign, and span 0.23 eV (4% of ωB97M-V's).", "of_which_eV": {"zero-point": -0.07, "spin–orbit": -0.01}, "dissociation_energy_of_ZrF2(OH)⁻_into_these_in_ωB97M-V_eV": 6.82}, {"dissociative attachment": "e⁻ + ZrF2(OH) → ZrF(OH) + F⁻", "eV": {"ωB97M-V": 3.64, "PBE0-D3(BJ)": 3.57, "r²SCAN-D4": 3.64, "B2GP-PLYP-D3(BJ)": 3.6, "CCSD(T)": 3.65}, "agreement": "They agree on its sign, and span 0.08 eV (2% of ωB97M-V's).", "of_which_eV": {"zero-point": -0.05, "spin–orbit": -0.01}, "dissociation_energy_of_ZrF2(OH)⁻_into_these_in_ωB97M-V_eV": 4.36}, {"ion pair": "e⁻ + ZrF2(OH) → ZrF(OH)⁺ + F⁻ + e⁻", "eV": {"ωB97M-V": 10.22, "PBE0-D3(BJ)": 10.24, "r²SCAN-D4": 10.28, "B2GP-PLYP-D3(BJ)": 10.26, "CCSD(T)": 10.33}, "agreement": "They agree on its sign, and span 0.11 eV (1% of ωB97M-V's).", "of_which_eV": {"zero-point": -0.04, "spin–orbit": 0.0}}]}, {"parts": [{"species": "ZrF2", "name": "zirconium difluoride", "spins": {"ZrF2": "triplet"}, "notes": ["Its ions weren't calculated here."]}, {"species": "OH", "name": "hydroxyl radical", "spins": {"OH": "doublet", "OH⁺": "triplet", "OH⁻": "singlet"}, "in_ωB97M-V_eV": {"adiabatic ionisation energy": 12.98, "adiabatic electron affinity": 1.7}}], "thresholds": [{"bond dissociation energy at 0 K": "ZrF2(OH) → ZrF2 + OH", "eV": {"ωB97M-V": 5.76, "PBE0-D3(BJ)": 5.59, "r²SCAN-D4": 5.62, "B2GP-PLYP-D3(BJ)": 5.79, "CCSD(T)": 5.82}, "agreement": "They agree on its sign, and span 0.23 eV (4% of ωB97M-V's).", "of_which_eV": {"zero-point": -0.12, "spin–orbit": -0.01}}, {"dissociative ionisation": "e⁻ + ZrF2(OH) → ZrF2 + OH⁺ + 2 e⁻", "eV": {"ωB97M-V": 18.73, "PBE0-D3(BJ)": 18.55, "r²SCAN-D4": 18.62, "B2GP-PLYP-D3(BJ)": 18.72, "CCSD(T)": 18.75}, "agreement": "They agree on its sign, and span 0.20 eV (1% of ωB97M-V's).", "of_which_eV": {"zero-point": -0.16, "spin–orbit": -0.01}, "dissociation_energy_of_ZrF2(OH)⁺_into_these_in_ωB97M-V_eV": 11.42}, {"dissociative attachment": "e⁻ + ZrF2(OH) → ZrF2 + OH⁻", "eV": {"ωB97M-V": 4.05, "PBE0-D3(BJ)": 4.02, "r²SCAN-D4": 4.01, "B2GP-PLYP-D3(BJ)": 4.05, "CCSD(T)": 4.04}, "agreement": "They agree on its sign, and span 0.04 eV (1% of ωB97M-V's).", "of_which_eV": {"zero-point": -0.12, "spin–orbit": -0.01}, "dissociation_energy_of_ZrF2(OH)⁻_into_these_in_ωB97M-V_eV": 4.78}]}], "notes": ["Some or all of the channels that give an ion of ZrF2 are missing here, and they may need much less than those given."]}, "structures": [{"species": "ZrF2(OH)", "spin": "doublet", "⟨S²⟩_in_ωB97M-V": 0.75, "in_ωB97X-D3(BJ)": {"parts": [{"part": "Zr", "count": 1, "Hirshfeld_charge_e": 0.79, "Hirshfeld_spin": 0.97}, {"part": "F", "count": 2, "distances_Å": {"Zr–F": 1.923}, "Hirshfeld_charge_e": -0.3, "Hirshfeld_spin": 0.01}, {"part": "OH", "count": 1, "distances_Å": {"Zr–O": 1.916}, "Hirshfeld_charge_e": -0.2, "Hirshfeld_spin": 0.01}], "angles_degrees": {"F–Zr–F": [120], "F–Zr–O": [120]}, "zero_point_energy_eV": 0.436, "harmonic_wavenumbers_cm⁻¹": "59 150 158 251 407 629 654 722 4006", "atoms_Å": "Zr 0.000 0.000 0.000; F 0.319 0.350 -1.864; F 0.218 1.408 1.292; O -0.531 -1.752 0.565; H -0.794 -2.625 0.845"}}, {"species": "ZrF2(OH)⁺", "spin": "singlet", "starts_relaxed": {"by the learned potential": 26, "by DFT": 7}, "in_ωB97X-D3(BJ)": {"parts": [{"part": "Zr", "count": 1, "Hirshfeld_charge_e": 1.44}, {"part": "F", "count": 2, "distances_Å": {"Zr–F": 1.855}, "Hirshfeld_charge_e": -0.2}, {"part": "OH", "count": 1, "distances_Å": {"Zr–O": 1.847}, "Hirshfeld_charge_e": -0.05}], "angles_degrees": {"F–Zr–F": [112], "F–Zr–O": [112]}, "zero_point_energy_eV": 0.468, "harmonic_wavenumbers_cm⁻¹": "121 180 185 347 521 742 748 841 3864", "atoms_Å": "Zr 0.000 0.000 0.000; F -0.115 0.388 -1.810; F -0.417 1.467 1.055; O -1.025 -1.470 0.447; H -1.694 -2.141 0.626"}}, {"species": "ZrF2(OH)⁻", "spin": "singlet", "spins_relaxed": ["singlet", "triplet"], "starts_relaxed": {"by the learned potential": 44, "by DFT": 14}, "in_ωB97X-D3(BJ)": {"parts": [{"part": "Zr", "count": 1, "Hirshfeld_charge_e": 0.05}, {"part": "F", "count": 2, "distances_Å": {"Zr–F": 1.959}, "Hirshfeld_charge_e": -0.35}, {"part": "OH", "count": 1, "distances_Å": {"Zr–O": 1.99}, "Hirshfeld_charge_e": -0.35}], "angles_degrees": {"F–Zr–F": [120], "F–Zr–O": [119, 120]}, "zero_point_energy_eV": 0.4, "harmonic_wavenumbers_cm⁻¹": "80 135 141 241 310 561 591 612 3776", "atoms_Å": "Zr 0.000 0.000 0.000; F 1.894 0.472 -0.162; F -0.868 0.075 1.753; O -0.926 -0.903 -1.512; H -1.412 -0.280 -2.070"}}], "notes_on_the_results": {"doubts": ["The singlet of ZrF(OH) lies too close to its triplet to be sure of its spin.", "The singlet of ZrF2 lies too close to its triplet to be sure of its spin."]}, "run_times": ["ωB97X-D3(BJ) relaxations of a neutral species, with its vibrations, and its single points in four functionals and with spin–orbit coupling, and its ions at that structure, its Hartree–Fock orbitals and its dipole in small fields, in PySCF, 4 runs (1 to 5 atoms): 14 to 606 s each on 4 vCPUs (AMD EPYC).", "CCSD(T) in a quadruple-zeta basis, in PySCF, 6 runs (5 atoms): 70 to 313 s each on 16 vCPUs (AMD EPYC).", "search over the ions' shapes, conformers and spins, with the learned potential OrbMol-v2, 2 runs (4 to 5 atoms): 35 to 36 s each on 4 vCPUs (AMD EPYC).", "ωB97X-D3(BJ) relaxations of a cation, with its vibrations, and its single points in four functionals and with spin–orbit coupling, in PySCF, 4 runs (1 to 5 atoms): 10 to 255 s each on 4 vCPUs (AMD EPYC).", "ωB97X-D3(BJ) relaxations of an anion, with its vibrations, and its single points in four functionals and with spin–orbit coupling, in PySCF, 4 runs (1 to 5 atoms): 13 to 724 s each on 4 vCPUs (AMD EPYC).", "search over shapes, conformers and spins, with the learned potential OrbMol-v2 (4 atoms): 25 s on 4 vCPUs (AMD EPYC).", "CCSD(T) in a quadruple-zeta basis, in PySCF, 4 runs (3 to 4 atoms): 51 to 494 s each on 8 vCPUs (AMD EPYC, Intel Xeon).", "CCSD(T) in a quadruple-zeta basis, in PySCF, 6 runs (1 to 2 atoms): 7 to 8 s each on 4 vCPUs (AMD EPYC).", "ωB97X-D3(BJ) relaxations of a neutral species, with its vibrations, and its single points in four functionals and with spin–orbit coupling, in PySCF (3 atoms): 160 s on 4 vCPUs (AMD EPYC)."]}